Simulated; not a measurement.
{"formula": "Na3Cr3VO8", "space_group": "C2", "property": "relaxed structure and formation energy", "method": {"name": "r²SCAN+U (U = 1 eV on Cr and 1 eV on V)", "program": "dft", "known_error": "On oxides and halides with a U in our tests, it missed measured formation enthalpies by 0.03 eV per atom and volumes by 1% on average. Its competing phases and elements may have used any of our builds. Put on one zero, their energies agreed within 0.13 meV per atom in nine of ten, but about one magnetic run in fifty ended in another state."}, "notes": ["A learned potential took the relaxation's first steps, and DFT finished it. No distortion of lower symmetry was looked for, except any that an order of spins or orbitals brings, so the crystal may be unstable against one.", "The hull is built from a list of measured and predicted phases of these elements, in the same method. Most of those were relaxed by a learned potential and then loosely by DFT, which in a few left the potential's cell as it was.", "The energies of the metals with a U, and of O₂, F₂ and Cl₂, each have a shift that is fitted to measured formation enthalpies.", "A label such as Na1 counts that element's sites, in the structure's order.", "The formation energy is relative to bcc Na, Cr's fitted energy, V's fitted energy and O₂'s fitted energy.", "Our list of phases has no other structure of this formula, so none was compared.", "Its gap is called direct or indirect in the zone of the magnetic cell, which is twice as large as the crystal's primitive cell and folds its bands.", "In our tests on oxides, the gap in r²SCAN with a U missed measured ones by 0.5 eV on average, and was about as often too wide as too narrow.", "r²SCAN+U can choose the wrong magnetic order, or give one to a crystal that really has none.", "With a U, an order of the d orbitals can distort a crystal far more than it really does."], "caution": "Some of these results are doubtful; see the notes after them.", "structure": {"cell": {"a": 10.238, "b": 5.882, "c": 6.38, "beta": 122.26}, "sites": [["Na", "2a", 0, 0, 0], ["Na", "4c", 0.2498, 0.2476, 0.9997], ["Cr", "2b", 0, 0.5004, 0.5], ["Cr", "4c", 0.249, 0.746, 0.4988], ["V", "2b", 0, 0.9996, 0.5], ["O", "4c", 0.0171, 0.7586, 0.3103], ["O", "4c", 0.0183, 0.2415, 0.3126], ["O", "4c", 0.2272, 0.9964, 0.6926], ["O", "4c", 0.2317, 0.4964, 0.6967]], "relaxed_in": "r²SCAN+U (U = 1 eV on Cr and 1 eV on V)", "before_relaxation": {"source": "a calculated one from the Alexandria database", "space_group": "R-3m", "cell": {"a": 6.017, "c": 16.442}, "sites": [["Na", "9d", 0.5, 0, 0.5], ["Cr", "9e", 0.5, 0, 0], ["V", "3a", 0, 0, 0], ["O", "6c", 0, 0, 0.2688], ["O", "18h", 0.161, 0.839, 0.0634]]}}, "values": {"formation_energy_eV_per_atom": -2.306, "energy_above_hull_meV_per_atom": 23, "band_gap_eV": 1.28, "gap_is_direct": false, "least_direct_gap_eV": 1.42, "density_g_per_cm3": 4.13, "volume_Å3_per_atom": 10.83, "magnetic_order": "antiferromagnetic", "kind_of_order_is_decided_in_this_method": false, "net_moment_μB_per_formula_unit": 0.0, "dimensions_of_bonding": 3, "is_polar": false, "nearest_neighbours_Å": {"V–O": 1.93, "Cr–O": 2.0, "Na–O": 2.35}, "neighbours": {"Na1 and Na2": "6 O at 2.35 to 2.38 Å [NaO₆ octahedron, angles 74 to 106°]", "Cr1 and Cr2": "6 O at 2.00 to 2.02 Å [CrO₆ octahedron, angles 81 to 99°]", "V": "6 O (4 at 1.93 and 2 at 1.97 Å) [VO₆ octahedron, angles 85 to 95°]", "O1, O2 and O3": "1 V at 1.93 to 1.97 Å, 2 Cr at 2.01 to 2.02 Å and 2 Na at 2.36 to 2.38 Å", "O4": "3 Cr (1 at 2.00 and 2 at 2.01 Å) and 3 Na (1 at 2.35, 1 at 2.36 and 1 at 2.37 Å)"}, "shortest_distances_of_other_pairs_Å": {"Cr–Cr": 2.93, "Cr–V": 2.94, "Na–Na": 2.94, "Na–V": 3.18, "Na–Cr": 3.18}, "lowest_mixture_of_other_formulas": [{"formula": "NaCrO2", "space_group": "R-3m", "share_of_atoms": 0.667, "formation_energy_eV_per_atom": -2.273, "structure_is_from": "the Materials Project"}, {"formula": "Na3V5O12", "space_group": "Ia-3d", "share_of_atoms": 0.222, "formation_energy_eV_per_atom": -2.457, "structure_is_from": "Alexandria"}, {"formula": "Cr2O3", "space_group": "R-3c", "share_of_atoms": 0.083, "formation_energy_eV_per_atom": -2.375, "structure_is_from": "the Materials Project"}, {"formula": "V2O3", "space_group": "C2/c", "share_of_atoms": 0.028, "formation_energy_eV_per_atom": -2.517, "structure_is_from": "the Materials Project"}], "energy_above_that_mixture_meV_per_atom": 23}, "notes_on_the_results": {"notes": ["The crystal's structure is within 0.1 Å of space group R-3m.", "The crystal's relaxation began in space group R-3m with 15 atoms in the primitive cell, and didn't keep that symmetry.", "Through its 6 O, each Na shares edges with 4 Na, 4 Cr and 2 V, and corners with 6 Cr. Through its 6 O, each Cr shares edges with 4 Na, 4 Cr and 2 V, and corners with 6 Na. Through its 6 O, V shares edges with 6 Na and 6 Cr.", "The magnetic order is undecided, since the lowest states are too close to rank with confidence.", "Occupations of the d shells' natural orbitals, out of 1 for each spin, with U = 1 eV on Cr and 1 eV on V: Cr2, majority 0.98 × 3, 0.32, 0.30 and minority 0.24 × 2, 0.10, 0.09 × 2; Cr1, majority 0.98 × 3, 0.31 × 2 and minority 0.24 × 2, 0.10 × 2, 0.09; V, majority 0.99, 0.37, 0.34, 0.19 × 2 and minority 0.32 × 2, 0.17, 0.16, 0.13.", "The electrons with a U may settle in several states, and this is the lowest that a search found in this cell. The orbitals with a U have less symmetry than the starting structure, and the atoms were free to follow."]}, "run_times": {"relaxation_and_ground_state": ["The learned potential PET-OMat, first guess at the structure, which DFT may not use (15 atoms): 10 s on 4 vCPUs (Intel Xeon).", "r²SCAN+U single point (15 atoms, 4×4×4 k-mesh, spin-polarised): 22 s on 4 vCPUs (AMD EPYC).", "r²SCAN+U search for the lowest filling of the orbitals, 3 runs (spin-polarised, light settings): from 44 s (30 atoms, 8 k-points) to 2.8 min (15 atoms, 16 k-points) on 4 vCPUs, summing to 5.0 min.", "r²SCAN+U single point, 10 runs: from 11 s (15 atoms, 120 k-points, light settings) to 71 s (15 atoms, 4×4×4 k-mesh, spin-polarised) on 4 vCPUs, summing to 5.2 min.", "r²SCAN+U single point, 26 runs (spin-polarised): from 6 s (15 atoms, 120 k-points, light settings) to 73 s (30 atoms, 60 k-points, light settings) on 16 vCPUs, summing to 10 min.", "r²SCAN+U relaxation, 7 runs (spin-polarised): from 21 s (15 atoms, 120 k-points, 4 steps) to 63 s (30 atoms, 32 k-points, 9 steps) on 16 vCPUs, summing to 4.3 min.", "r²SCAN+U single point with band energies, 2 runs (30 atoms, 144 k-points, spin-polarised): 49 s (bands at 28 k-points) and 94 s (bands at 75 k-points) on 16 vCPUs (Intel Xeon).", "Together these used 5.2 vCPU-hours."]}}